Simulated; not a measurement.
{"formula": "PbTiO3", "space_group": "R-3", "property": "lattice thermal conductivity", "of": {"temperature_K": 300}, "method": {"name": "the phonons' Boltzmann equation with three-phonon, four-phonon and isotope scattering, and wave-like tunnelling between branches, on forces from r²SCAN+rVV10", "program": "The DFT code, phono3py 4.13 and FourPhonon 1.3, with our own scripts for the force constants", "known_error": "In our test of r²SCAN+rVV10 near 300 K on 14 crystals of layers or chains, and none of molecules, it was typically a factor of 1.4 from the measured value, and mostly too high."}, "notes": ["The crystal is taken as perfectly ordered, and any mixing of its elements on one kind of site, as in a solid solution, would usually lower the conductivity, and greatly if their masses differ widely.", "The conductivity is a mean over directions, for the perfect lattice as it is at 0 K, whether or not that survives to this temperature.", "The force constants were fitted to the forces in 142 randomly displaced supercells, with Born charges found by perturbation theory with r²SCAN.", "Across weak bonds the value is the least sure: in three layered crystals, other random supercells moved it by 11 to 24%, and the ratio of the best direction to the worst by up to 37%.", "The strongest bonds set the cubic forces' share, which says little of a loosely held atom.", "The carriers' medians are weighted by the heat that each mode carries, and that of the free path needn't be the product of the other two. These medians follow whichever modes still carry the heat, so more scattering can raise them.", "The carriers' speed along a direction is only its part that way, and the figures that name no direction are of the mean.", "Branches are counted from the lowest at each wavevector.", "The phonons' mesh has 1,089 wavevectors, and a listed mode's share of the heat is that of all its equivalent wavevectors together. The modes nearest Γ also stand for the longer waves that the mesh misses, so their shares, and those of the lowest frequencies, depend on the mesh.", "Tunnelling between branches is in the conductivity, and is left out of the shares of the heat and of the medians.", "Wavevectors q are in the reciprocal axes of the conventional cell.", "The vibrations are calculated without spin–orbit coupling, which can shift them with such heavy atoms.", "The remaining notes are on the crystal's structure and ground state.", "The gap in r²SCAN+rVV10 is typically 20 to 30% too narrow, by our tests."], "caution": "The crystal's structure or ground state is in some doubt; see the notes after the results.", "structure": {"cell": {"a": 5.166, "c": 19.748}, "sites": [["Pb", "6c", 0, 0, 0.1128], ["Ti", "6c", 0, 0, 0.3344], ["O", "18f", 0.0005, 0.3713, 0.9456]], "relaxed_in": "r²SCAN+rVV10", "starting_structure": "a calculated one from the Open Quantum Materials Database"}, "values": {"conductivity_W_per_m_K": 4.8, "conductivity_by_axis_W_per_m_K": {"a": 6.5, "b": 6.5, "c": 1.5}, "isotopically_pure_conductivity_W_per_m_K": 4.8, "conductivity_in_100_nm_grains_W_per_m_K": 3.3, "conductivity_by_axis_within_one_100_nm_grain_W_per_m_K": {"a": 4.5, "b": 4.5, "c": 1.0}, "frequency_below_which_heat_is_carried_in_100_nm_grains_cm-1": {"50%": 51, "90%": 262}, "percent_of_heat_by_the_lowest_three_branches_in_100_nm_grains": 67, "lattice_thermal_diffusivity_mm2_per_s": 2.2, "isochoric_heat_capacity_MJ_per_m3_K": 2.15, "heat_carriers": {"median_free_path_nm": 32, "median_speed_km_per_s": 2.2, "median_lifetime_ps": 15, "percent_of_heat_capacity_that_carries_half_the_heat": 1.4}, "heat_carriers_along_the_best_direction": {"median_speed_km_per_s": 1.9, "median_lifetime_ps": 15, "percent_of_heat_capacity_that_carries_half_the_heat": 0.9}, "heat_carriers_along_the_worst_direction": {"median_speed_km_per_s": 1.0, "median_lifetime_ps": 20, "percent_of_heat_capacity_that_carries_half_the_heat": 0.55}, "frequency_below_which_heat_is_carried_cm-1": {"50%": 39, "90%": 225}, "percent_of_heat_by_frequency_cm-1": {"0 to 50": 62, "50 to 100": 18, "100 to 150": 4, "150 to 200": 3, "200 to 250": 5, "250 to 300": 2, "300 to 350": 2, "over 350": 4}, "percent_of_heat_by_branch": {"1": 24, "2": 25, "3": 28, "4": 2, "5": 1, "6": 1, "7 to 30": 19}, "modes_that_carry_the_most_heat": [{"branch": 3, "at": "q = (1/11, 0, 0)", "equivalent_wavevectors": 6, "frequency_cm-1": 35, "speed_km_per_s": 4.9, "lifetime_ps": 46, "percent_of_heat": 7.1}, {"branch": 2, "at": "q = (1/11, 0, 0)", "equivalent_wavevectors": 6, "frequency_cm-1": 19, "speed_km_per_s": 2.7, "lifetime_ps": 75, "percent_of_heat": 3.7}, {"branch": 3, "at": "q = (1/11, 0, 1/3)", "equivalent_wavevectors": 6, "frequency_cm-1": 38, "speed_km_per_s": 4.5, "lifetime_ps": 32, "percent_of_heat": 3.6}, {"branch": 3, "at": "q = (0, 1/11, 1/3)", "equivalent_wavevectors": 6, "frequency_cm-1": 36, "speed_km_per_s": 4.5, "lifetime_ps": 33, "percent_of_heat": 3.5}, {"branch": 2, "at": "q = (0, 1/11, 1/3)", "equivalent_wavevectors": 6, "frequency_cm-1": 23, "speed_km_per_s": 2.8, "lifetime_ps": 54, "percent_of_heat": 2.2}, {"branch": 2, "at": "q = (1/11, 0, 1/3)", "equivalent_wavevectors": 6, "frequency_cm-1": 20, "speed_km_per_s": 2.5, "lifetime_ps": 64, "percent_of_heat": 2.2}, {"branch": 1, "at": "q = (1/11, 0, 0)", "equivalent_wavevectors": 6, "frequency_cm-1": 11, "speed_km_per_s": 1.7, "lifetime_ps": 82, "percent_of_heat": 1.6}, {"branch": 1, "at": "q = (0, 0, 1/3)", "equivalent_wavevectors": 2, "frequency_cm-1": 10, "speed_km_per_s": 1.8, "lifetime_ps": 200, "percent_of_heat": 1.2}], "heat_capacity_weighted_anharmonic_linewidth_percent_of_frequency": 3.7, "cubic_forces_at_classical_thermal_displacements_percent_of_harmonic": 16, "four_phonon_percent_of_heat_carrying_phonons_scattering": 7, "tunnelling_percent_of_conductivity": 7}, "measured": ["Measured on PbTiO3 (P4mm): thermal conductivity 2 W/(m K) (single crystal)."], "ground_state": {"method": "r²SCAN+rVV10", "program": "dft", "energy_above_hull_meV_per_atom": 47, "magnetic_order": "none"}, "notes_on_the_results": {"notes": ["The conductivity would be 7% higher without four-phonon scattering, and 3% lower in the relaxation-time approximation.", "Our own correction for the longest sound waves, which phono3py's mesh samples poorly, gives 11% of the conductivity.", "The grains' walls are taken to scatter every phonon. The conductivity in grains includes 0.35 W/(m K) of tunnelling, which was calculated again with the walls' scattering added to the modes' widths. The values by axis within one grain include tunnelling.", "Tunnelling isn't calculated again for the mean values without four-phonon scattering and with one isotope of each element, but is held at 0.35 W/(m K).", "By the fitted force constants, the lowest optical mode at Γ is 89 cm⁻¹, moving the atoms mostly perpendicular to c, with 98% of its kinetic energy on Pb; and the lowest mode of the waves that double the cell, at q = (0, 0, 3/2), is 32 cm⁻¹, moving the atoms mostly along c, with 68% of its kinetic energy on Pb, 17% on O and 15% on Ti. Under 40 cm⁻¹ the fit can be off by tens of cm⁻¹, and can hide a weak instability. A mode can be low because its atoms are heavy, so these shares needn't show which atom is held most loosely. But a separate calculation by frozen waves gave 67 cm⁻¹ for the lowest optical mode at Γ. So at least one of the two calculations is off there, and the conductivity may be too.", "A separate calculation of its harmonic spectrum, by frozen waves, found no imaginary mode at its own wavevectors.", "The remaining notes are on the crystal's structure and ground state.", "The crystal's relaxation moved far from the starting structure.", "The crystal lies 47 meV per atom above another structure of this formula, a measured one (COD 2107521) in space group P4mm."]}, "run_times": {"this_property": ["Drawing of randomly displaced supercells: 3 s on 4 vCPUs (Intel Xeon).", "r²SCAN+rVV10 single point, 72 runs: from 9 s (30 atoms, 6 k-points) to 31 s (30 atoms, 12 k-points) on 4 vCPUs (Intel Xeon), summing to 21 min.", "r²SCAN+rVV10 single point, 74 runs: from 3 s (40 atoms, 2×2×2 k-mesh) to 22 s (50 atoms, 6 k-points) on 16 vCPUs, summing to 9.4 min.", "r²SCAN DFPT permittivity and Born charges with their ground state (10 atoms, 108 k-points, further k-points of its own for the field's response): 9 s on 16 vCPUs (Intel Xeon).", "phono3py and FourPhonon, phonon Boltzmann transport with three-phonon scattering and randomly sampled four-phonon processes, after a fit of force constants to given forces (10 atoms, 1,089 three-phonon q-points): 3.0 min on 16 vCPUs (AMD EPYC).", "Together these used 4.7 vCPU-hours."]}}